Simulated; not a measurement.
{"formula": "C12H12N4S2", "space_group": "P-1", "property": "relaxed structure and formation energy", "method": {"name": "r²SCAN+rVV10", "program": "dft", "known_error": "On molecular and organic crystals with hydrogen in our tests, none with a Hubbard U, it put 14 formation energies 0.1 eV per atom below their measured enthalpies, and made volumes 5% too small, on average. Its competing phases and elements may have used any of our builds. Put on one zero, their energies agreed within 0.13 meV per atom in nine of ten, but about one magnetic run in fifty ended in another state."}, "notes": ["The hull is built from a list of measured and predicted phases of these elements, in the same method. Most of those were relaxed by a learned potential and then loosely by DFT, which in a few left the potential's cell as it was.", "The formation energy leaves out zero-point energy, which matters with so much hydrogen, and in our tests those of compounds rich in N–H bonds lay 0.06 to 0.19 eV per atom below their measured enthalpies.", "The cohesive energy is relative to free atoms, and not to free molecules.", "An organic compound can lie far above the hull and still keep, since its bonds change only over high barriers.", "The groups are judged by their atoms' distances, and leave out bonds to metals.", "A label such as C1 counts that element's sites, in the structure's order.", "The formation energy is relative to graphite, H₂ molecules, N₂ molecules and orthorhombic S₈.", "In a crystal of molecules, the gap in r²SCAN+rVV10 was typically 35 to 45% narrower than by G₀W₀ in our tests."], "values": {"formation_energy_eV_per_atom": -0.022, "energy_above_hull_meV_per_atom": 189, "cohesive_energy_eV_per_atom": 4.89, "band_gap_eV": 2.09, "gap_is_direct": false, "least_direct_gap_eV": 2.1, "density_g_per_cm3": 1.51, "volume_Å3_per_atom": 10.14, "magnetic_order": "none", "covalent_groups_of_non_metals_per_formula_unit": {"C10H8N2": 1, "C2H4N2S2": 1}, "dimensions_of_bonding": 0, "is_polar": false, "nearest_neighbours_Å": {"H–N": 1.02, "C–H": 1.08, "C–N": 1.31, "C–C": 1.38, "C–S": 1.67}, "neighbours": {"C1 and C3": "3 C at 1.40 to 1.48 Å", "C2 and C4": "1 N at 1.31 Å, 1 C at 1.53 Å and 1 S at 1.67 to 1.68 Å", "C5, C6, C7 and C8": "1 H at 1.08 Å and 2 C at 1.38 to 1.40 Å (C–C–C 120°)", "C9, C10, C11 and C12": "1 H at 1.09 Å, 1 N at 1.33 to 1.34 Å and 1 C at 1.38 to 1.39 Å (N–C–C 123°)", "H1, H3, H5, H6, H9, H10, H11 and H12": "1 C at 1.08 to 1.09 Å", "H2 and H4": "1 N at 1.02 Å, facing 1 S at 2.37 to 2.40 Å (N–H···S 113 to 115°)", "H7 and H8": "1 N at 1.04 Å, facing 1 N at 1.79 Å (N–H···N 177 to 178°)", "N1 and N2": "2 H at 1.02 to 1.04 Å (121° apart) and 1 C at 1.31 Å", "N3 and N4": "2 C at 1.33 to 1.34 Å (117° apart)", "S1 and S2": "1 C at 1.67 to 1.68 Å"}, "lowest_mixture_of_other_formulas": [{"formula": "(NH4)2S", "space_group": "Fm-3m", "share_of_atoms": 0.428, "formation_energy_eV_per_atom": -0.377, "structure_is_from": "OQMD"}, {"formula": "C", "share_of_atoms": 0.378}, {"formula": "C3H6N6", "space_group": "P2_1/c", "share_of_atoms": 0.111, "formation_energy_eV_per_atom": -0.23}, {"formula": "(NH4)2S5", "space_group": "P2_1/c", "share_of_atoms": 0.083, "formation_energy_eV_per_atom": -0.3, "structure_is_from": "the Materials Project"}], "energy_above_that_mixture_meV_per_atom": 189}, "structure": {"cell": {"a": 7.375, "b": 7.651, "c": 11.605, "alpha": 109.49, "beta": 93.87, "gamma": 97.07}, "sites": [["C", "2i", 0.0933, 0.0548, 0.0118], ["C", "2i", 0.0955, 0.5598, 0.0165], ["C", "2i", 0.0964, 0.0469, 0.5101], ["C", "2i", 0.0983, 0.5531, 0.5154], ["C", "2i", 0.1551, 0.2022, 0.1224], ["C", "2i", 0.1793, 0.095, 0.4177], ["C", "2i", 0.2054, 0.0932, 0.6226], ["C", "2i", 0.2171, 0.016, 0.9239], ["C", "2i", 0.3311, 0.3016, 0.1391], ["C", "2i", 0.3612, 0.1805, 0.4397], ["C", "2i", 0.3858, 0.1801, 0.6366], ["C", "2i", 0.3894, 0.1238, 0.9482], ["H", "2i", 0.068, 0.2439, 0.1954], ["H", "2i", 0.0828, 0.5661, 0.3458], ["H", "2i", 0.1054, 0.065, 0.3279], ["H", "2i", 0.1386, 0.4367, 0.8426], ["H", "2i", 0.1522, 0.0643, 0.7], ["H", "2i", 0.1829, 0.9017, 0.8368], ["H", "2i", 0.3006, 0.6691, 0.4368], ["H", "2i", 0.3288, 0.6057, 0.9347], ["H", "2i", 0.3809, 0.4161, 0.2246], ["H", "2i", 0.4285, 0.217, 0.3686], ["H", "2i", 0.4723, 0.2171, 0.7234], ["H", "2i", 0.4879, 0.0952, 0.8812], ["N", "2i", 0.1667, 0.5984, 0.4259], ["N", "2i", 0.1972, 0.5311, 0.9256], ["N", "2i", 0.4472, 0.2655, 0.0537], ["N", "2i", 0.4646, 0.2227, 0.5471], ["S", "2i", 0.1622, 0.7145, 0.1587], ["S", "2i", 0.2132, 0.606, 0.6552]], "relaxed_in": "r²SCAN+rVV10", "before_relaxation": {"source": "a measured one from the Crystallography Open Database", "space_group": "P-1", "cell": {"a": 7.511, "b": 8.02, "c": 11.811, "alpha": 109.71, "beta": 93.47, "gamma": 99.1}, "sites": [["C", "2i", 0.0932, 0.054, 0.011], ["C", "2i", 0.0951, 0.5602, 0.0169], ["C", "2i", 0.0962, 0.0473, 0.5101], ["C", "2i", 0.098, 0.5532, 0.5161], ["C", "2i", 0.1579, 0.1976, 0.1183], ["C", "2i", 0.1785, 0.0934, 0.4203], ["C", "2i", 0.2032, 0.0963, 0.62], ["C", "2i", 0.2137, 0.0175, 0.9247], ["C", "2i", 0.3326, 0.2939, 0.134], ["C", "2i", 0.3579, 0.1803, 0.4423], ["C", "2i", 0.3812, 0.1833, 0.6341], ["C", "2i", 0.3851, 0.1224, 0.948], ["H", "2i", 0.0836, 0.2286, 0.1794], ["H", "2i", 0.096, 0.57, 0.3668], ["H", "2i", 0.1128, 0.0658, 0.345], ["H", "2i", 0.146, 0.457, 0.865], ["H", "2i", 0.1551, 0.0706, 0.6843], ["H", "2i", 0.1785, 0.9223, 0.8514], ["H", "2i", 0.281, 0.658, 0.4396], ["H", "2i", 0.308, 0.599, 0.9414], ["H", "2i", 0.3731, 0.3876, 0.2074], ["H", "2i", 0.4093, 0.2095, 0.3801], ["H", "2i", 0.4495, 0.2151, 0.7091], ["H", "2i", 0.4626, 0.0948, 0.8886], ["N", "2i", 0.1668, 0.5967, 0.4282], ["N", "2i", 0.1936, 0.5377, 0.9272], ["N", "2i", 0.4466, 0.2609, 0.0504], ["N", "2i", 0.461, 0.2245, 0.5473], ["S", "2i", 0.164, 0.7052, 0.1574], ["S", "2i", 0.2092, 0.6081, 0.6539]]}}, "measured": ["Measured at an unlisted temperature: a = 7.511 Å, b = 8.020 Å, c = 11.811 Å, α = 109.71°, β = 93.47° and γ = 99.10° (Piotrkowska et al., CrystEngComm, 2008; COD 7202166). The relaxed volume is 7.3% smaller. In the measured cell, the relaxed fractional coordinates put every atom but H within 0.08 Å of its measured place, and every H within 0.26 Å. A measured place of H is often rough, above all where it was found with X-rays, which hardly see H and put it too near the atom that it is bonded to."], "notes_on_the_results": {"notes": ["DFT reaches this structure both by itself and after a learned potential has taken the relaxation's first steps. No distortion of lower symmetry was looked for, except any that an order of spins or orbitals brings, so the crystal may be unstable against one.", "Its volume ends 7% smaller than in the measured structure from which it began. The calculation leaves out thermal and zero-point expansion.", "The strongest bonds, judged by their lengths, form separate C₁₀H₈N₂ and C₂H₄N₂S₂ groups, and the shortest contact between those is H–N at 1.79 Å. Between atoms other than H it is N–N at 2.83 Å.", "Another structure of this formula, a measured one (COD 4510572) in space group P2_1/c, made of separate C₆H₆N₂S molecules, lies 2 meV per atom below the crystal, which counts as a tie, and its volume is about 2% larger.", "No moments survive from a start with parallel spins.", "The band gap is indirect, from the zone-boundary point k = (0, 0, 0.5) to the zone-boundary point k = (0.5, 0, 0). The least direct gap lies at a point near k = (0.48, 0.06, −0.28). Here k is in the reciprocal axes of the conventional cell."]}, "run_times": {"relaxation_and_ground_state": ["The learned potential PET-MAD, first guess at the structure, which DFT may not use (60 atoms): 51 s on 4 vCPUs (AMD EPYC).", "r²SCAN+rVV10 single point, 2 runs (60 atoms, 18 k-points, spin-polarised): 14 to 23 s each on 16 vCPUs (Intel Xeon).", "r²SCAN+rVV10 relaxation, 5 runs (60 atoms): from 22 s (12 k-points, 9 steps) to 41 s (75 k-points, 2 steps) on 16 vCPUs (Intel Xeon), summing to 2.4 min.", "r²SCAN+rVV10 single point with band energies, 2 runs (60 atoms, 18 k-points): 28 s (bands at 53 k-points) and 38 s (bands at 108 k-points) on 16 vCPUs (Intel Xeon).", "Together these used 70 vCPU-minutes."]}}